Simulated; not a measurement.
{"formula": "AgCuIn2Te2Se2", "space_group": "C2", "property": "surface energy and band edges", "of": {"face": "(1 1 0)", "terminations": ["Cu, with Se at 0.70 Å beneath it as cut", "Te, with In at 0.75 Å beneath it as cut"]}, "method": {"name": "r²SCAN+rVV10 on a slab, with HSE06 for the band edges that are marked so", "program": "dft", "known_error": "In our tests on ten faces, ionisation energies were on average 0.4 eV off in HSE06 and 0.8 in r²SCAN, and up to 1.1 and 1.7 too low (MgO), and seven faces' affinities 0.3 and 0.4 eV off on average, and up to 0.9 and 1.2; the surface energy is untested."}, "notes": ["The cut breaks 2.4 Ag–Te (2.77 Å), 2.4 Cu–Se (2.43 Å), 2.4 Cu–Te (2.57 Å) and 2.4 In–Se (2.63 Å) bonds per nm², for the two new faces together.", "The slab's two sides differ, so its energy and stress are their means, and any pair of numbers is in the order of the terminations.", "The slab is bare and stoichiometric. A learned potential (PET-OMat) chose its cut and starting positions, from which r²SCAN+rVV10 relaxed it, with its middle held. A reconstruction may have been missed.", "The remaining notes are on the crystal's structure and ground state.", "The ground state's two gaps alone don't show whether spin–orbit coupling has inverted the bands.", "r²SCAN+rVV10 puts Cu's and Ag's filled d levels too high, so such a compound's gap is typically 0.6 to 1.1 eV too narrow, and can close.", "With spin–orbit coupling a gap in r²SCAN+rVV10 is usually too narrow, unless the bands are inverted, so it needn't be nearer the real one than the gap without."], "caution": "Some of these results are doubtful; see the notes after them.", "structure": {"cell": {"a": 8.601, "b": 12.203, "c": 6.131, "beta": 134.63}, "sites": [["Ag", "2a", 0, 0, 0], ["Cu", "2b", 0, 0.2774, 0.5], ["In", "2a", 0, 0.5085, 0], ["In", "2b", 0, 0.7693, 0.5], ["Te", "4c", 0.2244, 0.1469, 0.961], ["Se", "4c", 0.2337, 0.384, 0.4908]], "relaxed_in": "r²SCAN+rVV10", "starting_structure": "a calculated one from the Materials Project", "slab": {"atoms": 32, "thickness_A": 21.9, "surface_cell": {"a": 6.13, "b": 7.46, "gamma": 66.1}}}, "values": {"mean_surface_energy_J_per_m2": 0.47, "ionisation_energy_eV": [5.21, 5.08], "electron_affinity_eV": [4.98, 4.85], "ionisation_energy_hse06_eV": [5.55, 5.42], "electron_affinity_hse06_eV": [4.77, 4.64], "mean_tensile_surface_stress_averaged_over_directions_N_per_m": 0.1, "outer_atoms_move_out_from_slab_middle_A": [{"Cu": -1.15}, {"Te": 0.12}]}, "ground_state": {"method": "r²SCAN+rVV10", "program": "dft", "energy_above_hull_meV_per_atom": 26, "magnetic_order": "none"}, "notes_on_the_results": {"notes": ["Relaxing moves Cu atoms by up to 1.3 Å, so the values are of a face that has rearranged, and may no longer end as it was cut.", "The values leave out spin–orbit coupling, which takes the crystal's gap from 0.23 to 0.11 eV, and can move both band edges. If it inverts the bands, the real face may have states that cross the gap.", "Another cut of this face gives 0.46 J/m², as the mean of its two sides."]}, "run_times": {"this_property": ["The learned potential PET-OMat, first guess at the structure, which DFT may not use (8 atoms): 6 s on 4 vCPUs (Intel Xeon).", "The learned potential PET-OMat, screening and relaxations of candidate slabs, 3 runs (at most 128 atoms): from 57 s (1 face) to 4.2 min (14 faces) on 16 vCPUs, summing to 6.1 min.", "r²SCAN+rVV10 single point, 12 runs (cell with vacuum): from 18 s (24 atoms, 9 k-points) to 91 s (40 atoms, 16 k-points) on 16 vCPUs (AMD EPYC), summing to 9.1 min.", "r²SCAN+rVV10 single point, 9 runs: from 39 s (8 atoms, 140 k-points) to 3.5 min (32 atoms, 20 k-points, cell with vacuum) on 4 vCPUs, summing to 15 min.", "r²SCAN+rVV10 relaxation in a fixed cell, 9 runs (cell with vacuum): from 37 s (24 atoms, 12 k-points, 5 steps) to 83 s (40 atoms, 9 k-points, 7 steps) on 16 vCPUs (AMD EPYC), summing to 8.6 min.", "r²SCAN+rVV10 single point with band energies, 4 runs (bands at 20 k-points, cell with vacuum): from 75 s (32 atoms, 20 k-points) to 2.0 min (40 atoms, 16 k-points) on 16 vCPUs (AMD EPYC), summing to 5.8 min.", "r²SCAN+rVV10 single point with band energies (8 atoms, 75 k-points, bands at 1 k-point): 18 s on 4 vCPUs (Intel Xeon 6975P-C).", "HSE06 single point with band energies, 2 runs (8 atoms, 75 k-points): 31 s (bands at 2 k-points) and 47 s (bands at 5 k-points) on 16 vCPUs (AMD EPYC).", "HSE06 single point, 5 runs: from 67 s (8 atoms, 75 k-points) to 17 min (24 atoms, 9 k-points, cell with vacuum) on 16 vCPUs (AMD EPYC), summing to 59 min.", "Together these used 25 vCPU-hours.", "These runs were for 5 cuts of its faces together."]}}